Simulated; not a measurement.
{"formula": "Zr4O", "space_group": "R-3", "property": "surface energy and work function", "of": {"face": "(0 1 -1 2)", "terminations": ["2 Zr, with 2 Zr at 0.74 Å and 2 O at 1.15 Å beneath it as cut", "2 Zr, with O at 0.42 Å beneath it as cut"]}, "method": {"name": "r²SCAN on a slab", "program": "dft", "known_error": "In our r²SCAN tests, work functions were 0.2 eV too low on average and up to 0.7 (37 faces of 16 crystals), and five elements' mean surface energies within 21% of measurement; compounds' are untested."}, "notes": ["The surface stress is rough: in our test on one face of a metal, it went from 0.8 to 1.9 N/m with the mesh and the thickness.", "The cut breaks 42.3 Zr–Zr (3.17 to 3.35 Å) and 6.5 Zr–O (2.27 to 2.28 Å) bonds per nm², for the two new faces together.", "The slab's two sides differ, so its energy and stress are their means, and any pair of numbers is in the order of the terminations.", "The slab is bare and stoichiometric. A learned potential (PET-OMat) chose its cut and starting positions, from which r²SCAN relaxed it, with its middle held. A reconstruction may have been missed, and no other thickness was tried."], "values": {"mean_surface_energy_J_per_m2": 1.98, "work_function_eV": [3.11, 3.1], "mean_tensile_surface_stress_averaged_over_directions_N_per_m": 1.7, "outer_atoms_move_out_from_slab_middle_A": [{"Zr": -0.19}, {"Zr": -0.25}]}, "structure": {"cell": {"a": 5.653, "c": 31.114}, "sites": [["Zr", "18f", 0.0011, 0.3302, 0.2076], ["Zr", "18f", 0.0016, 0.3427, 0.3747], ["O", "3a", 0, 0, 0], ["O", "6c", 0, 0, 0.25]], "relaxed_in": "r²SCAN", "starting_structure": "a calculated one from the Materials Project", "slab": {"atoms": 45, "thickness_A": 14.0, "surface_cell": {"a": 5.65, "b": 10.87, "gamma": 90.0}}}, "ground_state": {"method": "r²SCAN", "program": "dft", "energy_above_hull_meV_per_atom": 0, "magnetic_order": "none"}, "notes_on_the_results": {"notes": ["Another cut of this face gives 2.01 J/m², as the mean of its two sides."]}, "run_times": {"this_property": ["The learned potential PET-OMat, first guess at the structure, which DFT may not use (15 atoms): 10 s on 4 vCPUs (Intel Xeon).", "The learned potential PET-OMat, screening and relaxations of candidate slabs, 4 runs (at most 112 atoms): from 31 s (1 face) to 5.5 min (16 faces) on 16 vCPUs, summing to 9.1 min.", "r²SCAN relaxation in a fixed cell (15 atoms, 49 k-points, cell with vacuum, 5 steps): 51 s on 4 vCPUs (Intel Xeon 6975P-C).", "r²SCAN relaxation in a fixed cell, 6 runs (cell with vacuum): from 7 s (15 atoms, 49 k-points, 4 steps) to 6.2 min (90 atoms, 16 k-points, 7 steps) on 16 vCPUs (Intel Xeon), summing to 17 min.", "r²SCAN single point (15 atoms, 100 k-points, cell with vacuum): 36 s on 4 vCPUs (Intel Xeon 6975P-C).", "r²SCAN single point, 7 runs: from 11 s (15 atoms, 100 k-points, cell with vacuum) to 2.6 min (45 atoms, 50 k-points, cell with vacuum) on 16 vCPUs, summing to 12 min.", "r²SCAN single point, 3 runs (15 atoms, 700 k-points): 1.8 to 2.9 min each on 4 vCPUs, summing to 6.5 min.", "r²SCAN single point (30 atoms, 420 k-points): 80 s on 16 vCPUs (AMD EPYC).", "Together these used 11 vCPU-hours.", "These runs were for 7 cuts of its faces together."]}}